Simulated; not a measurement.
{"property": "charge levels of a point defect", "host": "zinc-blende GaAs", "formula": "GaAs", "space_group": "F-43m", "defect": "Ga on a site of As", "symbol": "Ga_As", "method": "The defects' values and the gaps are calculated by DFT, and not measured. The main ones are the hybrid HSE06's, with r²SCAN's beside them where those were obtained. The program is the DFT code, a plane-wave PAW code, at 420 eV, with one mean-value k-point in each supercell. In every functional the cell is held at r²SCAN's lattice, and the host's sites and the distances between them are r²SCAN's. At each charge r²SCAN relaxed many starts in the small cell (sites, bonds made or broken, spins and random moves), and the best of those in the main cell. HSE06 then relaxed the best few at the charges that might be stable, with further starts where a carrier might settle on one atom. In the main cell the lowest states' energies add r²SCAN's change from that k-point to a 2×2×2 mesh. Charged cells have Kumagai and Oba's correction (Phys. Rev. B 89, 195205), by our own code, with the static permittivity. Band edges are the perfect crystal's in the same functional, a hybrid's from a coarse mesh plus r²SCAN's change to a fine one, and they aren't shifted to the measured gap. As a check of the size, r²SCAN's lowest structures were relaxed again in the large cell. There is no spin–orbit coupling, dispersion term or vibrational energy. Each run's spin is collinear and fixed. Open shells with no net spin were tried only on dangling bonds in a covalent crystal, or where some moments had turned over by themselves. Holes on separate anions were mostly tried only with parallel spins, so their net spin is undecided.", "known_error": "Against 60 measured levels of pairs, most of them in Si and none a deep one in an oxide, this method's HSE06 missed by 0.09 eV on average and by at most 0.42, so close levels or spins may be in the wrong order, and 14 of the 60 came out metastable or at or beyond a band's edge. Against 18 measured binding energies HSE06 missed by 0.21 eV on average and by at most 0.74, nearly always binding too strongly. Other functionals' values weren't checked against measurements. Levels in wide-gap oxides and nitrides are probably less sure, since they move with the share of exact exchange. The large cell moved about 95% of r²SCAN's levels and bindings by 0.09 eV or less, though it tends to move a layered host's further. Searching 61 defects again, with three times the random moves, found a lower state in HSE06 for 5 of them, by 0.2 to 0.5 eV, and at 7 of 183 stable charges.", "definitions": "Each charge has the lowest sites, shape and spin that were found for it, so a level may join states on unlike sites. Levels are thermodynamic. Stable charges, structures and unlabelled values are HSE06's. A level at or just beyond an edge is of a localised state, and may lie inside the real gap, above all where HSE06's is too narrow. Another functional's values are for the same charges, from its own valence band, and may lie outside its own gap. They're left out where no such state was obtained in it, or its lowest isn't counted. A state isn't counted if a carrier has over 30% of its weight spread on the far half of the atoms, so shallow, hydrogen-like levels are missing, and such a donor or acceptor shows as charged across the gap. Nor is one in which the host breaks down at an extreme charge, by joining its anions with more holes than the parts bring or by further atoms leaving their sites, though most that have a milder charge's shape do count, as do most pairs with v_O at +2. Such states weren't searched in full. A state's energy is its cell's less the perfect cell's, with its electrons exchanged at the valence band's top and no reservoir for its atoms. Its nearest atoms are in Å from its middle. An atom's moment is the spin in its share of the cell, which can be a neighbour's dangling bond's. A small v is a vacancy.", "notes_with_values_in_HSE06_unless_they_name_another_method": ["Some of these results are doubtful; see the notes after them."], "band_gap_eV": {"HSE06": 1.35, "r2SCAN": 0.96}, "stable_charges_in_HSE06": [1, 0, -1, -2], "charge_transition_levels": [{"transition": "(+1/0)", "above_valence_band_eV": {"HSE06": 0.2, "r2SCAN": 0.0, "r2SCAN_in_the_large_cell": 0.04}, "below_conduction_band_in_HSE06_eV": 1.15}, {"transition": "(0/-1)", "above_valence_band_eV": {"HSE06": 0.44, "r2SCAN": 0.26, "r2SCAN_in_the_large_cell": 0.23}, "below_conduction_band_in_HSE06_eV": 0.91}, {"transition": "(-1/-2)", "above_valence_band_eV": {"HSE06": 0.71, "r2SCAN": 0.53, "r2SCAN_in_the_large_cell": 0.54}, "below_conduction_band_in_HSE06_eV": 0.63}], "states": [{"method": "HSE06, with r²SCAN's change to the finer mesh in its energy", "charge": 4, "stable_for_fermi_levels_eV": null, "net_spin_μB": 0, "structure": "One Ga lies between the sites, with 6 Ga at 2.85 to 3.49 Å and 3 As at 2.88 Å. A 4-fold site of As is empty, 1.61 Å from the Ga.", "energy_eV": {"HSE06": 1077.514}, "of_which_Kumagai_Oba_correction_eV": 1.269}, {"method": "HSE06", "charge": 3, "stable_for_fermi_levels_eV": null, "net_spin_μB": 1, "structure": "One Ga lies 0.48 Å from a 4-fold site of As, with 3 Ga at 2.53 to 2.68 Å. Its largest moments, in μB, are 0.27 on Ga, 0.11 on Ga and 0.10 on Ga.", "energy_eV": {"HSE06": 1076.955}, "of_which_Kumagai_Oba_correction_eV": 0.631}, {"method": "HSE06, with r²SCAN's change to the finer mesh in its energy", "charge": 2, "stable_for_fermi_levels_eV": null, "net_spin_μB": 2, "structure": "One Ga lies on a 4-fold site of As, with 4 Ga at 2.55 to 3.04 Å. Its largest moments, in μB, are 0.53 on Ga, 0.20 on Ga, 0.16 on Ga and 0.16 on Ga.", "energy_eV": {"HSE06": 1076.587}, "of_which_Kumagai_Oba_correction_eV": 0.281}, {"method": "HSE06, with r²SCAN's change to the finer mesh in its energy", "charge": 1, "stable_for_fermi_levels_eV": [0.0, 0.2], "net_spin_μB": 3, "structure": "One Ga lies on a 4-fold site of As, with 4 Ga at 2.56 to 2.59 Å. Its largest moments, in μB, are 0.78 on Ga, 0.23 on Ga, 0.20 on Ga, 0.20 on Ga and 0.20 on Ga.", "energy_eV": {"HSE06": 1076.408}, "of_which_Kumagai_Oba_correction_eV": 0.06, "nearest_atoms": ["Ga 0.00 0.00 0.00", "Ga -1.47 -1.49 -1.47", "Ga -1.47 1.47 1.49", "Ga 1.49 1.47 -1.47", "Ga 1.50 -1.50 1.50"], "next_state_found": {"method": "HSE06, with r²SCAN's change to the finer mesh in its energy", "higher_by_eV": {"HSE06": 0.07}, "net_spin_μB": 1, "structure": "One Ga lies on a 4-fold site of As, with 4 Ga at 2.39 to 3.06 Å. Its largest moments, in μB, are 0.23 on Ga, 0.13 on Ga and 0.13 on Ga."}}, {"method": "HSE06, with r²SCAN's change to the finer mesh in its energy", "charge": 0, "stable_for_fermi_levels_eV": [0.2, 0.44], "net_spin_μB": 0, "structure": "One Ga lies on a 4-fold site of As, with 4 Ga at 2.39 to 3.02 Å.", "energy_eV": {"HSE06": 1076.604}, "of_which_Kumagai_Oba_correction_eV": 0, "nearest_atoms": ["Ga 0.00 0.00 0.00", "Ga 1.25 -1.60 1.25", "Ga 1.23 1.23 -1.65", "Ga -1.66 1.23 1.23", "Ga -1.76 -1.71 -1.76"], "next_state_found": {"method": "HSE06, with r²SCAN's change to the finer mesh in its energy", "higher_by_eV": {"HSE06": 0.0}, "net_spin_μB": 2, "structure": "One Ga lies on a 4-fold site of As, with 4 Ga at 2.39 to 2.52 Å. Its largest moments, in μB, are 0.48 on Ga, 0.19 on Ga, 0.19 on Ga and 0.19 on Ga."}}, {"method": "HSE06, with r²SCAN's change to the finer mesh in its energy", "charge": -1, "stable_for_fermi_levels_eV": [0.44, 0.71], "net_spin_μB": 1, "structure": "One Ga lies on a 4-fold site of As, with 4 Ga at 2.38 to 2.54 Å. Its largest moments, in μB, are 0.24 on Ga and 0.23 on Ga.", "energy_eV": {"HSE06": 1077.039}, "of_which_Kumagai_Oba_correction_eV": 0.105, "nearest_atoms": ["Ga 0.00 0.00 0.00", "Ga 1.34 -1.45 1.34", "Ga 1.32 1.31 -1.51", "Ga -1.51 1.31 1.32", "Ga -1.49 -1.43 -1.49"]}, {"method": "HSE06, with r²SCAN's change to the finer mesh in its energy", "charge": -2, "stable_for_fermi_levels_eV": [0.71, 1.35], "net_spin_μB": 0, "structure": "One Ga lies on a 4-fold site of As, with 4 Ga at 2.37 Å.", "energy_eV": {"HSE06": 1077.753}, "of_which_Kumagai_Oba_correction_eV": 0.377, "nearest_atoms": ["Ga 0.00 0.00 0.00", "Ga -1.36 1.36 1.38", "Ga -1.36 -1.38 -1.36", "Ga 1.38 1.36 -1.36", "Ga 1.37 -1.37 1.37"]}], "search": {"charges_tried": [-4, -3, -2, -1, 0, 1, 2, 3, 4], "r2SCAN_relaxations_in_the_small_cell": 371, "r2SCAN_relaxations_in_the_main_cell": 38, "HSE06_relaxations": 18}, "host_crystal": {"lattice": "relaxed in r²SCAN", "primitive_cell_Å": ["2.8335 -2.8335 0.0000", "-2.8335 0.0000 -2.8333", "2.8335 2.8335 0.0000"], "atoms_Å": ["Ga 0.0000 0.0000 0.0000", "As 1.4167 -1.4167 -1.4167"], "static_permittivity_in_r2SCAN_xx_yy_zz": [13.6, 13.6, 13.6], "supercells": {"small": {"atoms": 64, "nearest_image_Å": 11.3}, "main": {"atoms": 216, "nearest_image_Å": 17.0, "matrix": [[3, 6, 3], [3, 0, 3], [3, 0, -3]], "k_point": [0.23, -0.23, -0.25]}, "large": {"atoms": 440, "nearest_image_Å": 23.7}}}, "notes_on_the_results": {"notes_with_values_in_HSE06_unless_they_name_another_method": ["Ga_As(+1) has another spin within 0.1 eV, so its spin is undecided.", "Ga_As(0) has another spin within 0.1 eV, so its spin is undecided."]}, "run_times": ["search of many r²SCAN relaxations, four at a time, in the small cell, 9 runs (64 atoms): 446 to 2,534 s each on 16 vCPUs (AMD EPYC).", "r²SCAN relaxation, in the main cell: 72 s on 32 vCPUs (AMD EPYC).", "r²SCAN relaxation, in the main cell, 37 runs: 6 to 34 s each on one H100.", "r²SCAN relaxation, in the main cell: 489 s on 16 vCPUs (AMD EPYC).", "HSE06 band edges, in the primitive cell (2 atoms): 15 s on 32 vCPUs (AMD EPYC).", "r²SCAN band edges, in the primitive cell, 2 runs (2 atoms): 6 to 25 s each on 32 vCPUs (AMD EPYC).", "HSE06 relaxation, in the main cell, 19 runs: 16 to 148 s each on one H100.", "r²SCAN single point, in the main cell on 2×2×2 k-points: 273 s on 32 vCPUs (AMD EPYC).", "r²SCAN single point, in the main cell on 2×2×2 k-points, 26 runs: 10 to 25 s each on one H100.", "r²SCAN single point, in the main cell, 12 runs: 5 to 9 s each on one H100.", "r²SCAN relaxation, in the large cell, 7 runs: 14 to 51 s each on one H100."]}